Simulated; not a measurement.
{"step": "AlH* → Al* + H*", "face": "W(110)", "about": "Part of a network of reactions for the thermal atomic layer deposition of W on itself. The slab was cut from the crystal at rev-vdW-DF2's lattice (a = 3.172 Å), and is 6.7 Å thick, with its lowest 50% of atoms held. In rev-vdW-DF2's tests of this slab with Cl, CO and an adatom, a finer k-mesh than the energies' moved an energy of adsorption by up to 0.04 eV (2.1%), a wider cell (where the site was the same) by 0.010 eV (0.5%), and more held layers by 0.02 eV (0.8%), where the percentages are of those energies' mean size.", "method": "Plane-wave PAW DFT in our DFT code. rev-vdW-DF2 made the structures and vibrations, from starts that learned potentials proposed, and r²SCAN+rVV10, optB88-vdW and RPBE are single points on those structures. optB88-vdW is close kin to rev-vdW-DF2, so their agreement shows little, and RPBE has no dispersion, so it binds large fragments too weakly. A star marks what is adsorbed. Each fragment is alone in its cell on a clean face, where a film that grows is crowded and rough. Energies are electronic, with no zero-point energy unless they say so. The slab is W64, with its lowest 32 atoms held, in a cell of 1.14 nm² by 22.5 Å, with a dipole correction. Its k-mesh is 3×3 for structures and 3×3 for energies, which are extrapolated from a Gaussian smearing of 0.2 eV. Each energy had a search for lower electronic states. rev-vdW-DF2's also tested for a magnet, and the other methods have spin only where it found one. Wavenumbers are with the slab held still, so by the reduced mass the stretch of a bond to one of its atoms is too low, by up to about half where that atom is much the lighter. Reactants and products are each at their lowest found, and apart, from runs that aren't among those timed here. Atoms count as bonded within 1.22 times the sum of their covalent radii plus 0.1 Å, and hollows of different stacking aren't told apart.", "search": "The learned potential PET-MAD began 18 scans and 40 guesses with the bonds half made, and refined the lowest, which it also tried at 24 other places. Another learned potential climbed from 32 copies of the lowest tops. DFT tried 1 of the lowest paths, and a lower one may exist. Moves between sites and conformers are taken to be faster than the step. One calculator jumped between all these structures, which is the likely cause of any warning on its trajectory's energy.", "known_errors": ["Against 15 barriers of small molecules on Ru, Rh, Ir and NiAl, derived from measurements (three are those of functionals that match molecular beams, one of them RPBE), the mean absolute error was 0.41 eV (46% of the mean size) in rev-vdW-DF2, 0.50 (55%) in r²SCAN+rVV10, 0.35 (39%) in optB88-vdW and 0.16 (18%) in RPBE. On average rev-vdW-DF2 put the 7 from the gas 0.56 eV (77%) too low, the 5 splittings on the surface 0.29 eV (31%) too low and the 3 recombinations 0.28 eV (22%) too high. In rev-vdW-DF2, 29 differences between them of over 0.2 eV (0.87 on average) were 58% off, and 86% had the right sign. So rev-vdW-DF2 missed our pass mark (0.2 eV and 25%, with differences under 50% off and 85% right in sign). RPBE met it. Trends between faces are barely tested. No measured case had a halogen, a precursor or a large ligand, or was on Mo or a silicide.", "In all 26 whole reactions that were checked against tabulated enthalpies (of metal halides, carbonyls and RuO₄), all four methods put the way from the gaseous precursor to the film too far uphill, by a mean 1.6 to 1.9 eV a molecule (47% to 57% of the mean size). Their spread doesn't show this error, and how it's shared among the steps is unknown.", "A random 162 steps were searched again on PET-MAD alone, about three times as hard and from another seed. In rev-vdW-DF2 its top was over 0.1 eV lower (about 14% of a typical barrier) in 24, and that much higher in 11. Only 10 of the lower ones were converged saddles that lead to the products, and those were at most 0.5 eV lower.", "As a test of the program alone, VASP made r²SCAN+rVV10 single points on the same structures for 1099 steps of smaller fragments without spin. Its barriers differed from our DFT code's by a mean 0.004 eV (0.6% of their mean size), and by at most 0.03."], "outcome": "The top is a saddle that was converged on DFT's forces, with a negative curvature along its mode. DFT relaxations from its two sides gave the structures before and after it. Those could stop at 0.05 eV/Å, so either may be a shelf and no true minimum.", "top_above_the_reactants_eV": {"rev-vdW-DF2": 0.04, "r²SCAN+rVV10": 0.02, "optB88-vdW": 0.06, "RPBE": 0.04, "range": "0.04 eV, of values near zero (0.04 eV without RPBE)"}, "reaction_energy_eV": {"rev-vdW-DF2": -0.34, "r²SCAN+rVV10": -0.43, "optB88-vdW": -0.32, "RPBE": -0.36, "range": "0.11 eV, 30% of their mean size (0.11 eV without RPBE)", "signs": "agree"}, "rates": {"about": "By transition-state theory, at kT/h over the highest in free energy of the top and the two sides, with no tunnelling, diffusion or count of equivalent paths. Where two fragments meet, a constant is per site, and is to be multiplied by both coverages. The adsorbate's atoms vibrate harmonically on a rigid slab, with imaginary modes and those under 50 cm⁻¹ raised to that, which understates the entropy of what is loosely bound.", "°C": [200, 300, 400], "forward": {"rev-vdW-DF2_zero_point_change_to_the_top_eV": -0.04, "rev-vdW-DF2_prefactor_over_the_top_at_300_°C_per_s": "4.2e+12", "log10_rate_constant_per_s": {"rev-vdW-DF2": [12.6, 12.7, 12.7], "r²SCAN+rVV10": [12.8, 12.8, 12.8], "optB88-vdW": [12.4, 12.5, 12.5], "RPBE": [12.6, 12.6, 12.7], "range": [0.4, 0.3, 0.3], "range_without_RPBE": [0.4, 0.3, 0.3]}}, "backward": {"rev-vdW-DF2_zero_point_change_to_the_top_eV": -0.05, "rev-vdW-DF2_prefactor_over_the_top_at_300_°C_per_s": "1.1e+13", "log10_rate_constant_per_s": {"rev-vdW-DF2": [9.4, 10.1, 10.6], "r²SCAN+rVV10": [8.7, 9.5, 10.1], "optB88-vdW": [9.5, 10.2, 10.7], "RPBE": [9.3, 10.0, 10.5], "range": [0.8, 0.7, 0.6], "range_without_RPBE": [0.8, 0.7, 0.6]}}}, "in_rev-vdW-DF2": {"apart": {"AlH*": "Al to 4 W; H to 1 W", "Al*": "Al to 4 W", "H*": "H to 3 W"}, "along_the_path": {"before": {"eV_against_the_top_on_the_structures_mesh": -0.03, "parting_Al1–H2_Å": 1.8, "bonded": "Al to 4 W; H to 1 W"}, "top": {"eV_against_the_top_on_the_structures_mesh": 0.0, "parting_Al1–H2_Å": 1.92, "bonded": "Al to 4 W; H to 1 W"}, "after": {"eV_against_the_top_on_the_structures_mesh": -0.18, "parting_Al1–H2_Å": 2.65, "bonded": "Al to 4 W; H to 3 W"}}, "at_the_top": {"bonds_to_the_slab_Å": {"Al1–W(s)": [2.58, 2.6, 2.84, 3.13], "H2–W(s)": [1.85]}, "own_bonds_Å": {"Al1–H2": 1.92}, "bader_charge_e": 0.27, "bader_charges_e": {"Al1": 0.83, "H2": -0.56}, "work_function_eV": {"clean": 5.02, "with_it": 4.75}, "d_band_centre_of_the_bonded_atoms_when_clean_eV": 0.0, "largest_move_of_a_slab_atom_Å": 0.06, "wavenumbers_cm-1": "328i 117 206 276 589 1445", "structure_Å": "Al1 0.00 0.00 2.01; H2 0.01 1.88 1.63; W(s) -1.08 -1.21 0.00; W(s) -1.97 1.40 0.03; W(s) 1.70 -1.15 0.05; W(s) 0.83 1.47 0.03"}}, "run_times": ["a search for a fragment's poses with the learned potential PET-MAD (66 atoms): 136 s on 16 vCPUs (Intel Xeon).", "a search for a step's saddles with the learned potential PET-MAD (66 atoms): 251 s on 16 vCPUs (AMD EPYC).", "rev-vdW-DF2 search for a saddle and its ends in our DFT code, with the learned potential PET-MAD choosing the steps (66 atoms): 460 s on 16 vCPUs (AMD EPYC).", "rev-vdW-DF2 relaxation of a slab in our DFT code (64 atoms): 78 s on 16 vCPUs (Intel Xeon).", "rev-vdW-DF2 single point on a slab in our DFT code, with a search for lower electronic states, 3 runs (64 to 66 atoms): 35 to 337 s each on 16 vCPUs (AMD EPYC, Intel Xeon).", "r²SCAN+rVV10 single point on a slab in our DFT code, with a search for lower electronic states, 2 runs (64 to 66 atoms): 123 to 196 s each on 16 vCPUs (AMD EPYC, Intel Xeon).", "optB88-vdW single point on a slab in our DFT code, with a search for lower electronic states, 2 runs (64 to 66 atoms): 48 to 75 s each on 16 vCPUs (AMD EPYC).", "RPBE single point on a slab in our DFT code, with a search for lower electronic states, 2 runs (64 to 66 atoms): 36 to 37 s each on 16 vCPUs (AMD EPYC).", "searches for saddles and their ends with a learned potential, and not DFT (66 atoms): 13 s on one shared H100.", "rev-vdW-DF2 force constants of an adsorbate by finite differences in our DFT code (66 atoms): 320 s on 16 vCPUs (AMD EPYC)."]}